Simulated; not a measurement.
{"formula": "Ni11Ge2Te4", "space_group": "P4mm", "property": "orbital make-up of the electronic states", "method": {"name": "r²SCAN+rVV10, with Löwdin's projections of the states", "program": "our DFT code", "known_error": "In our tests on 61 crystals, our DFT code and VASP agreed within 0.05 eV on a centre and 1 point on a share nine times in ten, but another choice of orbitals often changes a share by 10 to 60% of itself, and typically moves a centre by 0.1 eV, or by 0.3 for an early metal's d and 0.7 for a metal's p."}, "notes": ["Our DFT code projects the states on free atoms' orbitals, made orthogonal by Löwdin's method, and our own script averages over energy, so counts and shares are approximate.", "A shell's centre is the mean energy of the middle 80% of its filled states, over all its element's atoms, and its marks are the means around their 10% and 90% points. Its count includes its share of the bonds, so a formally empty shell has one too.", "Energies are from the Fermi level, and states are counted down to −12 eV, or −17 for Ge 4s, Ge 4p, Te 5s and Te 5p. A shell may have gaps between its marks, so its centre is a mean and needn't be a level. Weight in a distant band can pull a mark far out, and the centre too.", "Densities of states are of both spins, and are converged to about 5%, except beside narrow peaks and in dips. Those at the Fermi level are averaged over about 0.1 eV, so beside a steep edge they take in its tail.", "The rest of the states lies in shells that aren't named, such as most elements' outer s, or in no orbital, as between the atoms. Most metals' empty p shells aren't projected on, so their neighbours' counts and shares take in part of that weight.", "These states are calculated without spin–orbit coupling, which would split Te 5p."], "caution": "The crystal's structure or ground state is in some doubt; see the notes after the results.", "values": {"filled_shells": {"Ni 3d": {"electrons_per_atom": 8.9, "centre_eV": -2.13, "lower_mark_eV": -4.1, "upper_mark_eV": -0.8}, "Ge 4s": {"electrons_per_atom": 1.5, "centre_eV": -10.2, "lower_mark_eV": -11.5, "upper_mark_eV": -4.6}, "Ge 4p": {"electrons_per_atom": 3.2, "centre_eV": -5.0, "lower_mark_eV": -7.0, "upper_mark_eV": -2.4}, "Te 5s": {"electrons_per_atom": 1.8, "centre_eV": -12.33, "lower_mark_eV": -13.6, "upper_mark_eV": -7.1}, "Te 5p": {"electrons_per_atom": 4.3, "centre_eV": -4.3, "lower_mark_eV": -6.8, "upper_mark_eV": -1.2}}, "states_at_the_fermi_level_per_eV_per_atom": 0.51, "mean_states_per_eV_per_atom_in_ranges_from_the_fermi_level": {"−1.5 to 0 eV": 1.38, "−0.3 to 0 eV": 0.54, "0 to 0.3 eV": 0.6, "0 to 1.5 eV": 0.51}, "shares_at_the_fermi_level_percent": {"Ni 3d": 69, "Te 5p": 19, "Ge 4p": 6, "Te 5s": 1, "the rest": 5}, "states_at_the_fermi_level_per_eV_per_atom_of_its_element": {"Ni 3d": 0.54, "Ge 4s": 0.014, "Ge 4p": 0.25, "Te 5s": 0.013, "Te 5p": 0.41}}, "structure": {"cell": {"a": 3.672, "c": 18.973}, "sites": [["Ni", "1a", 0, 0, 0], ["Ni", "1a", 0, 0, 0.3057], ["Ni", "1b", 0.5, 0.5, 0.4966], ["Ni", "2c", 0.5, 0, 0.0869], ["Ni", "2c", 0.5, 0, 0.409], ["Ni", "2c", 0.5, 0, 0.5834], ["Ni", "2c", 0.5, 0, 0.9133], ["Ge", "1a", 0, 0, 0.4954], ["Ge", "1b", 0.5, 0.5, 0.0001], ["Te", "1a", 0, 0, 0.174], ["Te", "1a", 0, 0, 0.8249], ["Te", "1b", 0.5, 0.5, 0.3152], ["Te", "1b", 0.5, 0.5, 0.6719]], "relaxed_in": "r²SCAN+rVV10", "starting_structure": "a calculated one from the Materials Project"}, "ground_state": {"method": "r²SCAN+rVV10", "program": "our DFT code", "energy_above_hull_meV_per_atom": 22, "magnetic_order": "ferrimagnetic", "kind_of_order_is_decided_in_this_method": false}, "notes_on_the_results": {"notes": ["Within 1.5 eV of the Fermi level the density of states, per eV and atom and averaged over about 0.1 eV, is highest (2.58) at −1.20 eV. Within 1.5 eV of the Fermi level it is lowest (0.20) at the upper end of that range.", "The remaining notes are on the crystal's structure and ground state.", "The magnetic order is undecided, since the lowest states are too close to rank with confidence. DFT often gives a metal weak moments that the real one lacks, so this one's may not be real."]}, "run_times": {"this_property": ["Our DFT code, r²SCAN+rVV10 single point with density of states, 2 runs (17 atoms, 1,296-point k-mesh for the density of states, spin-polarised): 7.4 min (300 k-points) and 13 min (675 k-points) on 16 vCPUs."]}}